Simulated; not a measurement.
{"series": "Guests making the same hops into vacancies of amorphous Ru₃₇Ta₃₇N₂₆, in which only the guest changes", "guest": "Sn", "host": "amorphous Ru₃₇Ta₃₇N₂₆", "what": "One Sn atom on a site of Ru or Ta, hopping into a vacancy of that site's element beside it. A real glass needn't diffuse by vacancies, which can close up, above all when it's warm.", "method": "Plane-wave PAW DFT in our DFT code, in neutral cells at the host's own lattice, with a Gaussian smearing of 0.1 eV and no vibrational terms. r²SCAN relaxed the atoms to about 0.025 eV/Å, and ran climbing-image elastic bands to 0.06, at the one k-point (¼, ¼, ¼) and without the program's default test that a top has only one unstable direction. Its energies are single points with a search for lower electronic states, on a shifted 2×2×2 mesh, with a smooth cutoff centred on 510 eV, and are extrapolated to no smearing. PBEsol and RPBE have the same structures, scaled to the host's volume in that functional, with no relaxation or search of their own, so a very low barrier can come out negative. They start from r²SCAN's state, or for a foreign guest from V to Ni afresh, with a moment on it.", "search": "The learned potential PET-MAD-S 1.6 tried 24 random vacancies, each with up to three of its nearest like atoms. 21 stayed open at both ends of a hop with a barrier, and each took its easiest such hop. r²SCAN ran 12 of them for the host's own atom, and these are among those that it confirmed. So they aren't a fair sample of all its sites, and probably favour that atom over a guest. A guest starts from that atom's band. The potential also relaxed three bowed paths for it, and r²SCAN ran the lowest that went another way, if that was about as low. Other neighbours' hops, and the vacancy's way back round the guest, weren't tried.", "definitions": "The substitution energy is that of exchanging a host atom for the guest, with both elements as reservoirs. It and the binding count from any lower state to which the host relaxed once its atom was put back (host_settled_by_eV). A vacancy's formation energy is against its own element too. The binding is positive where the guest makes the vacancy cheaper to form. The barrier is the path's top over its start. The activation over the host's own atom is the guest's barrier, less that atom's on the same hop and less the binding. An element's reference is its crystal, relaxed in each functional: white (β) Sn; hexagonal close-packed Ru; body-centred cubic Ta. A rate is (kT/h) exp(−barrier/kT), with that prefactor assumed, for a guest that is already at the start. It ignores the hop back, and so is no rate of diffusion. Neighbours lie within 0.45 Å of the sum of the two covalent radii. Charges and volumes are Bader's, and are null where the program warned of unstable basins at or beside the guest, and for Be, whose charges proved erratic. Moments are Hirshfeld's, and in a host that is otherwise no magnet a small one on the cell alone may be an artefact. atoms_near lists those within 3.6 Å of the guest, by their x, y and z from it in Å. band is at the one k-point, and gives each image's distance of the guest from its start in Å, and its energy in eV. Of the other bands, an unfinished one was usually stopped as too high, so its top is no saddle, and one to no well ends under 0.05 eV below its top. band's_warnings are the program's own codes. estimated_change_at_a_relaxed_volume_eV comes from the pressures and the bulk modulus, and isn't included in any value.", "lab_check": "This sort of host hasn't been checked. In metallic glasses, changes between guests in the main method's mean activation over the host's own atom missed those in measured activation energies of diffusion by 105% of their size.", "known_errors": "Sites differ, and one guest's barriers in one host scatter by a median 60% of their mean. A missed path leaves a barrier too high. Twice as many bowed paths from another seed moved 48 barriers by a mean of 0.000 eV (0.0% of their mean size). Going from the one k-point to the mesh moved 1309 barriers of voids and vacancies by a mean of 0.05 eV (5% of their mean size), and a 3×3×3 mesh then moved 16 voids' barriers by a mean of 0.02 eV (1% of their mean size). VASP's r²SCAN, on the same structures, differed from 23 barriers by a mean of 0.005 eV (0.5% of their mean size). The test of a top's order left 13 voids' barriers unchanged, 12 of them in metallic glasses. Three more, in trial cells of nitrides, gave no comparison, as the repeat found a lower start. No larger cell was tried.", "the_host": {"cells": "3 periodic cells with no surface, chosen from four or five for a low energy and no strong Bragg peak, though so small a cell can be partly ordered or demixed. Learned potentials quenched them from the melt (NEP89, under 1 GPa, at about 40 and 100 K/ps), with springs to keep hot anions from pairing. The learned PET-MAD-S 1.6 annealed each briefly and kept whichever of 540 or more local disturbances, swaps of unlike atoms among them, lowered it, and r²SCAN relaxed it to about zero stress. Such a glass can still settle further, and a deposited film can be more porous, less pure or crystalline.", "atoms_in_a_cell": {"N": 28, "Ru": 40, "Ta": 40}, "in_r²SCAN_without_spin": {"density_g_cm3": 13.24, "one_cell's_rough_bulk_modulus_GPa": 230, "states_at_the_Fermi_level_per_eV_and_atom": 0.48, "mean_Bader_charges_e": {"N": -1.59, "Ru": -0.57, "Ta": 1.68}}}, "over_the_hops": {"on_Ru_sites": {"substitution_energy_eV": {"count": 2, "mean": {"r²SCAN": 0.53, "PBEsol": 0.37, "RPBE": 0.56}, "r²SCAN's_range": [0.51, 0.56], "r²SCAN's_standard_error": 0.03, "methods'_agreement_beyond_0.05_eV": {"on_each_member's_sign": {"agree": 2, "disagree": 0}, "on_each_pair's_order": {"agree": 1, "disagree": 0}}}, "binding_to_the_vacancy_eV": {"count": 1, "mean": {"r²SCAN": -0.36, "PBEsol": -0.26, "RPBE": -0.26}, "methods'_agreement_beyond_0.05_eV": {"on_each_member's_sign": {"agree": 1, "disagree": 0}}}, "barrier_eV": null, "activation_over_the_host's_own_atom_eV": null}, "on_Ta_sites": {"substitution_energy_eV": {"count": 2, "mean": {"r²SCAN": 2.65, "PBEsol": 2.64, "RPBE": 2.56}, "r²SCAN's_range": [2.31, 2.99], "r²SCAN's_standard_error": 0.34, "methods'_agreement_beyond_0.05_eV": {"on_each_member's_sign": {"agree": 2, "disagree": 0}, "on_each_pair's_order": {"agree": 1, "disagree": 0}}}, "binding_to_the_vacancy_eV": null, "barrier_eV": {"count": 1, "mean": {"r²SCAN": 0.89, "PBEsol": 0.7, "RPBE": 0.9}, "methods'_agreement_beyond_0.05_eV": {"on_each_member's_sign": {"agree": 1, "disagree": 0}}}, "activation_over_the_host's_own_atom_eV": null}}, "hops": [{"hop": 1, "cell": 1, "between_sites_of": "Ru", "no_barrier": "From both sites the guest relaxed to within 1 Å of one place, so it makes no hop between them.", "no_binding": "The guest's places with and without the vacancy are 2.0 Å apart, so the difference between two sites would count as binding.", "doubts": ["At the start, the guest lies over 1 Å from its place in the hop of the host's own atom."], "substitution_energy_eV": {"r²SCAN": 0.56, "PBEsol": 0.44, "RPBE": 0.6}, "barrier_of_the_host's_own_atom_eV": {"r²SCAN": 0.83, "PBEsol": 0.74, "RPBE": 0.73}, "vacancy's_formation_energy_with_no_guest_eV": {"PBEsol": 1.61, "RPBE": 1.44}, "in_r²SCAN": {"with_no_vacancy": {"distance_from_the_site_Å": 0.1, "neighbours": {"Ru": {"count": 7, "shortest_Å": 2.55, "mean_Å": 2.8}, "Ta": {"count": 5, "shortest_Å": 2.8, "mean_Å": 2.97}}, "charge_e": 0.12, "volume_Å³": 16.7, "moment_μB": 0.0}, "at_the_start": {"neighbours": {"Ru": {"count": 6, "shortest_Å": 2.6, "mean_Å": 2.85}, "Ta": {"count": 6, "shortest_Å": 2.82, "mean_Å": 3.16}}, "charge_e": 0.12, "volume_Å³": 19.3, "moment_μB": 0.0, "atoms_near": "Ru -1.78 -1.82 -0.52; Ru -1.55 -0.25 2.13; Ru 1.77 0.11 -2.04; Ta 1.07 2.59 -0.29; Ru -0.23 2.31 1.77; Ru -0.13 -2.50 1.64; Ta 2.09 -2.20 -0.20; Ta 2.09 -0.49 2.31; Ta 0.11 -1.69 -2.67; Ru 3.22 0.48 0.25; Ta -0.50 1.42 -2.91; Ta -3.51 0.14 0.37"}}}, {"hop": 2, "cell": 1, "between_sites_of": "Ta", "no_binding": "The guest's places with and without the vacancy are 1.5 Å apart, so the difference between two sites might count as binding.", "doubts": ["Some of these results are doubtful; see the notes after them."], "barrier_eV": {"r²SCAN": 0.89, "PBEsol": 0.7, "RPBE": 0.9}, "end_over_start_eV": {"r²SCAN": 0.05, "PBEsol": -0.23, "RPBE": 0.01}, "substitution_energy_eV": {"r²SCAN": 2.31, "PBEsol": 2.37, "RPBE": 2.27}, "barrier_of_the_host's_own_atom_eV": {"r²SCAN": 1.47, "PBEsol": 1.43, "RPBE": 1.57}, "vacancy's_formation_energy_with_no_guest_eV": {"r²SCAN": 2.0, "PBEsol": 2.26, "RPBE": 1.8}, "log10_of_the_hop's_rate_per_s": {"100 °C": {"r²SCAN": 0.9, "PBEsol": 3.5, "RPBE": 0.7, "spread": 2.8}, "400 °C": {"r²SCAN": 6.5, "PBEsol": 7.9, "RPBE": 6.4, "spread": 1.5}}, "in_r²SCAN": {"with_no_vacancy": {"distance_from_the_site_Å": 0.9, "neighbours": {"N": {"count": 1, "shortest_Å": 2.49, "mean_Å": 2.49}, "Ru": {"count": 4, "shortest_Å": 2.58, "mean_Å": 2.7}, "Ta": {"count": 5, "shortest_Å": 2.71, "mean_Å": 2.91}}, "charge_e": 0.14, "volume_Å³": 17.2, "moment_μB": 0.0}, "at_the_start": {"neighbours": {"N": {"count": 2, "shortest_Å": 2.14, "mean_Å": 2.21}, "Ru": {"count": 3, "shortest_Å": 2.54, "mean_Å": 2.63}, "Ta": {"count": 7, "shortest_Å": 2.99, "mean_Å": 3.27}}, "charge_e": 0.98, "volume_Å³": 16.1, "moment_μB": 0.0}, "at_the_top": {"neighbours": {"N": {"count": 1, "shortest_Å": 2.23, "mean_Å": 2.23}, "Ru": {"count": 4, "shortest_Å": 2.55, "mean_Å": 2.7}, "Ta": {"count": 4, "shortest_Å": 3.05, "mean_Å": 3.31}}, "charge_e": 0.75, "volume_Å³": 18.5, "moment_μB": 0.0}, "moving_most_across_the_top": "the guest", "at_the_end": {"neighbours": {"Ru": {"count": 6, "shortest_Å": 2.51, "mean_Å": 2.71}, "Ta": {"count": 4, "shortest_Å": 2.91, "mean_Å": 3.17}}, "charge_e": 0.41, "volume_Å³": 17.9, "moment_μB": 0.0}, "jump_Å": 2.74, "neighbours_left_behind": 8, "other_atoms_that_moved_over_1_Å": ["N 1.3"], "band": [[0.0, 0.0], [0.3, 0.14], [0.7, 0.52], [1.2, 0.79], [1.5, 0.79], [2.0, 0.66], [2.5, 0.46], [2.5, 0.47], [2.6, 0.54], [2.7, 0.25], [2.7, 0.18]], "moved_with_spin": false, "rise_in_the_cell's_pressure_from_start_to_top_GPa": -0.63, "estimated_change_at_a_relaxed_volume_eV": {"barrier": -0.01}}, "notes_on_the_results": {"doubts": ["At the start, a host atom lies over 1 Å from its place in the hop of the host's own atom."]}}, {"hop": 3, "cell": 2, "between_sites_of": "Ta", "no_barrier": "The guest hardly rests at its start, as its path rises by under 0.05 eV, on the band or in the single points.", "no_binding": "The pair falls from its start with hardly any barrier, so that is no resting place.", "barrier_of_the_host's_own_atom_eV": {"r²SCAN": 1.54, "PBEsol": 1.68, "RPBE": 1.43}, "vacancy's_formation_energy_with_no_guest_eV": {"r²SCAN": 2.91, "PBEsol": 3.19, "RPBE": 2.65}, "in_r²SCAN": {"with_no_vacancy": {"distance_from_the_site_Å": 0.1, "neighbours": {"N": {"count": 3, "shortest_Å": 2.19, "mean_Å": 2.27}, "Ru": {"count": 3, "shortest_Å": 2.61, "mean_Å": 2.7}, "Ta": {"count": 5, "shortest_Å": 3.01, "mean_Å": 3.14}}, "charge_e": 1.08, "volume_Å³": 16.4, "moment_μB": 0.0}, "at_the_start": {"neighbours": {"N": {"count": 3, "shortest_Å": 2.06, "mean_Å": 2.24}, "Ru": {"count": 3, "shortest_Å": 2.56, "mean_Å": 2.75}, "Ta": {"count": 4, "shortest_Å": 2.98, "mean_Å": 3.2}}, "charge_e": 1.28, "volume_Å³": 15.9, "moment_μB": 0.0, "atoms_near": "N -0.43 -1.76 0.98; N 2.12 -0.28 0.62; N 0.65 2.02 1.20; Ru 0.29 0.27 -2.53; Ru -2.21 0.53 -1.30; Ta 2.64 0.64 -1.23; Ru -1.19 2.83 0.15; Ta -2.39 -1.93 0.58; Ta -2.90 1.05 1.13; Ru -1.78 -1.88 -2.11; Ta 2.50 1.45 1.84; N -2.59 -0.67 2.29"}}}, {"hop": 4, "cell": 3, "between_sites_of": "Ru", "no_barrier": "From both sites the guest relaxed to within 1 Å of one place, so it makes no hop between them.", "substitution_energy_eV": {"r²SCAN": 0.51, "PBEsol": 0.3, "RPBE": 0.52}, "binding_to_the_vacancy_eV": {"r²SCAN": -0.36, "PBEsol": -0.26, "RPBE": -0.26}, "barrier_of_the_host's_own_atom_eV": {"r²SCAN": 2.09, "PBEsol": 2.05, "RPBE": 1.98}, "vacancy's_formation_energy_with_no_guest_eV": {"r²SCAN": 0.49, "PBEsol": 0.74, "RPBE": 0.46}, "in_r²SCAN": {"with_no_vacancy": {"distance_from_the_site_Å": 0.2, "neighbours": {"Ru": {"count": 5, "shortest_Å": 2.71, "mean_Å": 2.93}, "Ta": {"count": 7, "shortest_Å": 2.83, "mean_Å": 3.04}}, "charge_e": -0.03, "volume_Å³": 18.8, "moment_μB": 0.0}, "at_the_start": {"neighbours": {"Ru": {"count": 4, "shortest_Å": 2.73, "mean_Å": 2.93}, "Ta": {"count": 7, "shortest_Å": 2.82, "mean_Å": 3.06}}, "charge_e": -0.13, "volume_Å³": 20.8, "moment_μB": 0.0, "atoms_near": "N 0.39 -2.50 -0.78; Ru -1.01 -1.48 -2.06; Ta -2.04 0.16 1.93; Ta 1.14 2.54 -0.49; Ta 0.61 -0.98 2.60; Ru -1.35 2.42 0.68; Ta -1.24 1.61 -2.08; N 0.92 1.43 -2.37; Ru 0.48 1.63 2.52; Ru -3.01 0.37 -0.61; Ta -1.45 -2.80 0.25; Ta 1.79 -1.89 -2.09; N 2.54 -1.46 1.71; N -0.27 -2.83 2.00; Ta 1.47 -3.06 0.88"}}}], "run_times": ["r²SCAN relaxations and elastic bands in our DFT code, for a hop into a vacancy, 4 runs (107 atoms): 36 to 71 s each on one H200.", "searches for lower electronic states, and single points in r²SCAN, PBEsol and RPBE, in our DFT code, 6 runs (107 to 108 atoms): 45 to 153 s each on one H200.", "a search for paths on the learned potential PET-MAD-S 1.6, 4 runs (107 atoms): 52 to 760 s each on 4 vCPUs (AMD EPYC, Intel Xeon).", "r²SCAN relaxations and elastic bands in our DFT code, for a hop into a vacancy, 4 runs (107 atoms): 24 to 139 s each on one H100.", "searches for lower electronic states, and single points in r²SCAN, PBEsol and RPBE, in our DFT code, 9 runs (107 to 108 atoms): 47 to 155 s each on one H100.", "r²SCAN relaxations in our DFT code, of a guest on the host's site, 4 runs (108 atoms): 886 to 1,344 s each on 8 vCPUs (Intel Xeon).", "r²SCAN relaxation of an element's crystal in our DFT code, 3 runs (1 to 2 atoms): 11 to 33 s each on 8 vCPUs (AMD EPYC).", "PBEsol relaxation of an element's crystal in our DFT code, 3 runs (1 to 2 atoms): 8 to 26 s each on 8 vCPUs (AMD EPYC).", "RPBE relaxation of an element's crystal in our DFT code, 3 runs (1 to 2 atoms): 8 to 28 s each on 8 vCPUs (AMD EPYC)."]}